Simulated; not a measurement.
{"formula": "CaYbC2Br", "space_group": "P-1", "property": "plasma frequency and Fermi velocity", "method": {"name": "r²SCAN", "program": "The DFT code and BoltzTraP2 26.3.1", "known_error": "In our tests on 28 metals, its plasma frequencies missed the measured ones by 13% in the median and were mostly too high, most of all in the magnets Fe and FeSn, at 1.7 and 2.6 times the measured."}, "notes": ["BoltzTraP2 interpolated the bands from 1454 irreducible k-points. The sums over the Fermi surface are at 300 K, without spin–orbit coupling. The plasma frequency is Drude's, unscreened. All electrons are taken to have one mean free path λ, which isn't calculated. Correlations that make electrons heavier are left out.", "The remaining notes are on the crystal's structure and ground state.", "r²SCAN binds trivalent Yb too weakly, by about 0.6 eV for each Yb atom beyond its usual error, and divalent YbCl₂ by 0.4, in our tests against measurement. It also puts Yb's filled 4f levels too high, which narrows the gap of a compound of divalent Yb or closes it."], "structure": {"cell": {"a": 4.094, "b": 6.807, "c": 7.451, "alpha": 77.08, "beta": 75.03, "gamma": 89.06}, "sites": [["Ca", "2i", 0.1652, 0.3601, 0.2895], ["Yb", "2i", 0.4893, 0.145, 0.6802], ["C", "2i", 0.0982, 0.0327, 0.545], ["C", "2i", 0.3662, 0.5228, 0.5583], ["Br", "2i", 0.2492, 0.7603, 0.9989]], "relaxed_in": "r²SCAN", "starting_structure": "a calculated one from the Open Quantum Materials Database"}, "values": {"plasma_frequency_eV": 2.35, "rms_fermi_velocity_1e5_m_per_s": 2.98, "resistivity_times_mean_free_path_1e-16_ohm_m2": 28.1, "lowest_plasma_frequency_eV": 0.89, "highest_plasma_frequency_eV": 2.94, "resistivity_times_mean_free_path_along_best_axis_1e-16_ohm_m2": 19.6, "resistivity_times_mean_free_path_along_worst_axis_1e-16_ohm_m2": 157}, "ground_state": {"method": "r²SCAN", "program": "dft", "energy_above_hull_meV_per_atom": 46, "magnetic_order": "none"}, "notes_on_the_results": {"notes": ["The plasma frequency is 2.94 eV at 11° from a, 2.68 at 12° from b and 0.89 normal to the ab plane, with a root mean square of 2.35. On their own k-mesh, these sums have 0.46 states per eV and atom at the Fermi level.", "The resistivity times λ is 19.6 × 10⁻¹⁶ Ω m² at 19° from b, 20.3 at 20° from a and 157 normal to the ab plane, with a harmonic mean of 28.1.", "The remaining notes are on the crystal's structure and ground state.", "Spin–orbit coupling takes the ground state's density of states at the Fermi level from 0.47 to 0.56 per eV per atom."]}, "run_times": {"this_property": ["r²SCAN single point with band energies, 5 runs (10 atoms, 240 k-points): from 17 s (bands at 200 k-points) to 35 s (bands at 1,454 k-points) on 16 vCPUs (Intel Xeon), summing to 2.2 min.", "BoltzTraP2, band interpolation and Boltzmann transport, 3 runs (10 atoms, 4 bands): from 2 s (200 irreducible k-points) to 7 s (1,454 irreducible k-points) on 4 vCPUs (AMD EPYC), summing to 12 s.", "Together these used 36 vCPU-minutes."]}}